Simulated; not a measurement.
{"formula": "FeGaO3", "space_group": "Pna2_1", "property": "Bader charges", "method": {"name": "r²SCAN+U (U = 2.5 eV on Fe), with Bader's analysis of the density", "program": "our DFT code", "known_error": "In our tests on over 100 crystals, our DFT code's and VASP's mean charges of an element differed by 0.01 e in the median, and by about 0.3 e at most, in perchlorates, where our DFT code's match a calculation with all the electrons."}, "notes": ["Sites are numbered by element in the order of the structure's list, and are given only where an element's atoms differ by 0.05 e or more.", "A Bader charge is not an oxidation state: in a salt it's usually smaller, and in an alloy it also counts how the atoms share the space.", "Our own script averages the atoms' charges, and gives any maximum of the density on a bond between two like atoms of a non-metal or metalloid to those atoms.", "The remaining notes are on the crystal's structure and ground state.", "In our tests on oxides, the gap in r²SCAN with a U missed measured ones by 0.5 eV on average, and was about as often too wide as too narrow.", "r²SCAN+U can choose the wrong magnetic order, or give one to a crystal that really has none."], "structure": {"cell": {"a": 5.088, "b": 8.731, "c": 9.418}, "sites": [["Fe", "4a", 0.1717, 0.0318, 0], ["Fe", "4a", 0.1859, 0.3476, 0.2134], ["Ga", "4a", 0.1733, 0.3472, 0.7957], ["Ga", "4a", 0.1835, 0.6612, 0.9887], ["O", "4a", 0.0124, 0.1693, 0.8563], ["O", "4a", 0.0143, 0.4885, 0.3647], ["O", "4a", 0.0184, 0.8219, 0.872], ["O", "4a", 0.1544, 0.3376, 0.5986], ["O", "4a", 0.159, 0.6685, 0.6239], ["O", "4a", 0.1591, 0.0004, 0.5948]], "relaxed_in": "r²SCAN+U (U = 2.5 eV on Fe)", "starting_structure": "a calculated one from the Materials Project"}, "values": {"mean_charges_e": {"Fe": 1.93, "Ga": 1.97, "O": -1.3}, "charges_of_unlike_sites_e": {"O1": -1.3, "O2": -1.32, "O3": -1.35, "O4": -1.33, "O5": -1.23, "O6": -1.26}, "mean_basin_volumes_Å3": {"Fe": 7.8, "Ga": 7.7, "O": 12.3}}, "ground_state": {"method": "r²SCAN+U", "program": "our DFT code", "energy_above_hull_meV_per_atom": 10, "magnetic_order": "ferrimagnetic"}, "notes_on_the_results": {"notes": ["The remaining notes are on the crystal's structure and ground state.", "Its opposed Fe moments are equal, as in an antiferromagnet, and it counts as ferrimagnetic only because no symmetry relates their sites."]}, "run_times": {"this_property": ["Our DFT code, r²SCAN+U single point with Bader charges (40 atoms, 90 k-points, spin-polarised): 1.9 min on 16 vCPUs (AMD EPYC)."]}}